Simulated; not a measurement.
{"material": "amorphous Mg₀.₆Al₀.₄O₁.₀₃N₀.₁₁ on GaN", "family": "amorphous insulators on GaN and silicon carbide", "design": {"channel": "GaN", "host": "Mg", "guest": "Al", "share": 0.4, "nitrogen": 0.1}, "what": "one cell of amorphous Mg₀.₆Al₀.₄O₁.₀₃N₀.₁₁", "formula": "Al24Mg36N6O63", "method": "Quenched from the melt with the learned potential PET-MAD, which also gave the vibrations, and relaxed with its cell in r²SCAN (our DFT code). The gap with vibrations is from one snapshot, so its difference from the gap at rest is noisy. A gap is at Γ. It passes over one filled level for every 20 anions, and up to as many empty ones that are spread over fewer than ten atoms. The optical permittivity is from r²SCAN in VASP.", "check_against_measurements": {"summary": "Barriers for holes were compared with 18 photoemission values from three groups, mostly of simple oxides on GaN. A change of insulator within one group's values was 0.63 eV off, against 1.03 eV for predicting no change, but among the metal oxides alone it was hardly better than predicting no change. Barriers for electrons failed the same check (1.6 eV off, no better than no change), and oxynitrides, the interface's own dipole and the other properties are unchecked.", "properties": {"barrier for holes": {"bar": "missed, with an error in a change of 0.63 eV, where 0.5 was allowed and predicting no change gives 1.03", "least_change_taken_as_resolved": "0.65 eV"}}, "failed": {"barrier for electrons": "an error in a change of 1.63 eV, against a bar of 0.50 and 1.60 for predicting no change"}}, "known_limit": "Against 12 measured cases on GaN and SiC, ten of this method's conduction edges were within about 0.8 eV, as often high as low. MgO's was about 3 eV too low, and that of an oxide of Al and Ti 1.5 eV too high. So a change in the barrier for electrons between insulators was no better than predicting none.", "caveats": ["By our own rule, a cell is partly crystallised if its cations' strongest Bragg peak is over half a perfect crystal's. Glassy ones have 0.15 to 0.4 of it, and some lie between.", "The hybrid's gaps of these glasses can miss those of real films by about 2 eV either way. Silica's is 9.9 eV against a measured 8.9 (Afanas'ev and Stesmans, 2000), and MgO's barriers on GaN are 2.3 eV for holes and 0.1 for electrons, against a measured 1.2 and 2.8 (Supardan and colleagues, 2019)."], "quench_ps": 14.4, "partly_crystallised": false, "density_g_cm3": 2.878, "optical_permittivity_zz": 2.887, "gap_ev": {"r2scan": 3.494, "hse06": 4.361, "dielectric_dependent_pbe0": 5.933, "dielectric_dependent_pbe0_with_vibrations": 5.763}, "cations": {"Al": {"anions_around": 4.083, "median_bond_angstrom": 1.786}, "Mg": {"anions_around": 4.611, "median_bond_angstrom": 2.044}}, "largest_force_left_ev_angstrom": 0.039, "structure_from_learned_potential": {"lattice_angstrom": [[11.485, 0.0, 0.0], [0.0, 11.485, 0.0], [0.0, 0.0, 11.485]], "sites_fractional": [["O", 0.8517, 0.4583, 0.7624], ["O", 0.1573, 0.0709, 0.2091], ["Al", 0.6313, 0.6997, 0.776], ["N", 0.5289, 0.7555, 0.2094], ["O", 0.9201, 0.9795, 0.7466], ["Mg", 0.5635, 0.9055, 0.5891], ["O", 0.9896, 0.6879, 0.443], ["Mg", 0.3397, 0.5834, 0.4212], ["O", 0.8651, 0.4792, 0.3391], ["Al", 0.8883, 0.5524, 0.097], ["O", 0.6008, 0.5476, 0.7697], ["Mg", 0.62, 0.1649, 0.7061], ["O", 0.3773, 0.6533, 0.0485], ["Al", 0.9686, 0.5507, 0.8197], ["O", 0.7756, 0.7049, 0.8185], ["Al", 0.1874, 0.031, 0.4741], ["O", 0.533, 0.322, 0.6916], ["Mg", 0.9253, 0.3399, 0.6451], ["Al", 0.1957, 0.6918, 0.7554], ["O", 0.6571, 0.038, 0.247], ["Al", 0.3953, 0.6512, 0.2017], ["Al", 0.1514, 0.2081, 0.2794], ["Al", 0.3142, 0.5379, 0.9678], ["Al", 0.0661, 0.0403, 0.7353], ["O", 0.4078, 0.4169, 0.9639], ["O", 0.3404, 0.1506, 0.0134], ["Mg", 0.9347, 0.8026, 0.2245], ["O", 0.0844, 0.0053, 0.898], ["O", 0.6232, 0.1446, 0.8825], ["Mg", 0.5211, 0.4073, 0.8432], ["Al", 0.0264, 0.9985, 0.188], ["N", 0.1393, 0.179, 0.4381], ["O", 0.6999, 0.6697, 0.3477], ["O", 0.7812, 0.8086, 0.1539], ["O", 0.092, 0.2479, 0.991], ["O", 0.6187, 0.7443, 0.6307], ["Mg", 0.757, 0.7191, 0.521], ["O", 0.2241, 0.0869, 0.7481], ["Mg", 0.2266, 0.4569, 0.226], ["Al", 0.6717, 0.035, 0.4064], ["Mg", 0.4779, 0.3739, 0.3219], ["Mg", 0.6469, 0.4193, 0.1168], ["O", 0.6313, 0.4381, 0.2902], ["Mg", 0.6957, 0.4293, 0.6711], ["Mg", 0.7466, 0.5266, 0.8969], ["Mg", 0.0688, 0.611, 0.5768], ["Mg", 0.4771, 0.0863, 0.949], ["O", 0.9176, 0.2799, 0.4777], ["O", 0.7516, 0.2677, 0.6374], ["O", 0.2023, 0.8949, 0.4092], ["O", 0.0762, 0.8609, 0.1361], ["O", 0.085, 0.9864, 0.5844], ["O", 0.2888, 0.331, 0.6586], ["Mg", 0.4039, 0.8377, 0.793], ["Al", 0.7191, 0.2374, 0.9551], ["Mg", 0.1772, 0.8769, 0.986], ["O", 0.8616, 0.8388, 0.5792], ["O", 0.9686, 0.9534, 0.3283], ["O", 0.9921, 0.2259, 0.2567], ["O", 0.7018, 0.5355, 0.5302], ["Mg", 0.22, 0.8441, 0.2412], ["N", 0.9483, 0.4057, 0.1054], ["Mg", 0.1991, 0.1351, 0.9226], ["O", 0.9103, 0.0449, 0.1034], ["Mg", 0.9114, 0.0234, 0.9245], ["Al", 0.4212, 0.3492, 0.586], ["Mg", 0.5389, 0.6016, 0.5741], ["N", 0.0362, 0.6709, 0.7411], ["Mg", 0.8042, 0.7502, 0.9825], ["Mg", 0.0804, 0.3507, 0.4694], ["O", 0.5571, 0.0698, 0.5103], ["Al", 0.7218, 0.5143, 0.3785], ["O", 0.4343, 0.2706, 0.4515], ["O", 0.2674, 0.569, 0.8228], ["O", 0.3875, 0.5075, 0.2644], ["O", 0.6792, 0.9903, 0.6947], ["O", 0.2011, 0.4837, 0.0598], ["N", 0.0911, 0.4561, 0.3338], ["O", 0.2298, 0.6767, 0.597], ["Mg", 0.3763, 0.3012, 0.0853], ["O", 0.7387, 0.2355, 0.112], ["Al", 0.7784, 0.2253, 0.4962], ["Al", 0.991, 0.58, 0.3373], ["Al", 0.0825, 0.4007, 0.0157], ["Mg", 0.3158, 0.0683, 0.1597], ["O", 0.3908, 0.8827, 0.6296], ["O", 0.6917, 0.2066, 0.3738], ["O", 0.412, 0.0498, 0.303], ["O", 0.4581, 0.7105, 0.4567], ["Al", 0.3473, 0.0218, 0.6855], ["Mg", 0.4647, 0.8054, 0.0316], ["O", 0.6652, 0.3793, 0.9387], ["Al", 0.6453, 0.1963, 0.2261], ["O", 0.9583, 0.6413, 0.2025], ["O", 0.4304, 0.487, 0.5252], ["Al", 0.8173, 0.9776, 0.6312], ["O", 0.3216, 0.9007, 0.1039], ["O", 0.6403, 0.8804, 0.4275], ["O", 0.9195, 0.6051, 0.9562], ["Al", 0.9642, 0.3793, 0.2626], ["Mg", 0.3099, 0.7982, 0.5054], ["O", 0.2795, 0.696, 0.2937], ["Al", 0.4308, 0.1203, 0.4376], ["O", 0.4489, 0.0118, 0.7988], ["N", 0.7263, 0.5824, 0.0813], ["Mg", 0.9093, 0.792, 0.744], ["O", 0.558, 0.9621, 0.039], ["Mg", 0.6395, 0.9542, 0.8658], ["Mg", 0.9654, 0.1222, 0.4067], ["Mg", 0.5124, 0.9478, 0.2057], ["Mg", 0.9902, 0.272, 0.8557], ["Mg", 0.1897, 0.4418, 0.7343], ["Mg", 0.1897, 0.2056, 0.6231], ["O", 0.7849, 0.9151, 0.9428], ["Al", 0.6829, 0.6938, 0.1849], ["O", 0.262, 0.2883, 0.2153], ["O", 0.8605, 0.1946, 0.9198], ["Mg", 0.7441, 0.9694, 0.1038], ["Al", 0.5672, 0.7605, 0.3652], ["O", 0.5434, 0.7861, 0.8679], ["O", 0.321, 0.0808, 0.5438], ["O", 0.063, 0.4312, 0.8612], ["Mg", 0.9208, 0.219, 0.0903], ["O", 0.2479, 0.808, 0.842], ["O", 0.52, 0.2719, 0.1801], ["O", 0.8074, 0.0656, 0.4978], ["O", 0.0326, 0.2008, 0.7103], ["O", 0.065, 0.4413, 0.61], ["Mg", 0.0129, 0.8587, 0.4769]]}, "structure_after_r2scan": {"lattice_angstrom": [[11.61, -0.131, 0.074], [-0.131, 11.61, -0.071], [0.074, -0.071, 11.195]], "sites_fractional": [["O", 0.8506, 0.4641, 0.7579], ["O", 0.1577, 0.0743, 0.1944], ["Al", 0.6323, 0.7013, 0.7764], ["N", 0.5322, 0.7533, 0.2115], ["O", 0.9206, 0.981, 0.7451], ["Mg", 0.5609, 0.9059, 0.5901], ["O", 0.9878, 0.6907, 0.4445], ["Mg", 0.336, 0.5811, 0.4393], ["O", 0.8631, 0.4819, 0.3401], ["Al", 0.8871, 0.5527, 0.0965], ["O", 0.5999, 0.5498, 0.771], ["Mg", 0.615, 0.1599, 0.7012], ["O", 0.3771, 0.6516, 0.054], ["Al", 0.9706, 0.5514, 0.8158], ["O", 0.7762, 0.7076, 0.8148], ["Al", 0.1872, 0.0302, 0.4684], ["O", 0.5332, 0.3203, 0.6938], ["Mg", 0.9242, 0.3439, 0.6459], ["Al", 0.198, 0.6888, 0.7483], ["O", 0.6616, 0.0457, 0.246], ["Al", 0.3987, 0.6514, 0.2109], ["Al", 0.1521, 0.2067, 0.2728], ["Al", 0.3129, 0.5388, 0.9696], ["Al", 0.0676, 0.0402, 0.7357], ["O", 0.4024, 0.4177, 0.9664], ["O", 0.3419, 0.1463, 0.0157], ["Mg", 0.9313, 0.8039, 0.2283], ["O", 0.0813, 0.0048, 0.9002], ["O", 0.6239, 0.1429, 0.8831], ["Mg", 0.52, 0.4089, 0.8467], ["Al", 0.0281, 0.997, 0.1825], ["N", 0.1402, 0.1764, 0.4352], ["O", 0.7021, 0.6722, 0.3529], ["O", 0.7799, 0.8104, 0.1574], ["O", 0.0943, 0.2525, 0.9921], ["O", 0.621, 0.7449, 0.6278], ["Mg", 0.7652, 0.7082, 0.5296], ["O", 0.2255, 0.0854, 0.7521], ["Mg", 0.2248, 0.4608, 0.2294], ["Al", 0.6696, 0.0423, 0.4089], ["Mg", 0.4748, 0.3794, 0.3273], ["Mg", 0.6485, 0.4189, 0.1168], ["O", 0.6276, 0.4421, 0.2915], ["Mg", 0.6934, 0.4255, 0.6733], ["Mg", 0.7476, 0.5304, 0.895], ["Mg", 0.0721, 0.6048, 0.5684], ["Mg", 0.477, 0.0835, 0.9479], ["O", 0.9193, 0.2818, 0.4759], ["O", 0.7521, 0.2676, 0.6421], ["O", 0.1975, 0.8959, 0.3998], ["O", 0.0706, 0.8588, 0.1314], ["O", 0.0903, 0.9823, 0.5853], ["O", 0.2889, 0.33, 0.6618], ["Mg", 0.4059, 0.8344, 0.7867], ["Al", 0.7199, 0.2395, 0.9517], ["Mg", 0.1739, 0.8751, 0.9778], ["O", 0.861, 0.84, 0.576], ["O", 0.9702, 0.9557, 0.3281], ["O", 0.9958, 0.2306, 0.2558], ["O", 0.7032, 0.5336, 0.5342], ["Mg", 0.2134, 0.8316, 0.2331], ["N", 0.9459, 0.408, 0.1065], ["Mg", 0.1978, 0.1347, 0.93], ["O", 0.9112, 0.0481, 0.1048], ["Mg", 0.9088, 0.0254, 0.9228], ["Al", 0.4222, 0.3462, 0.5896], ["Mg", 0.5418, 0.598, 0.5773], ["N", 0.0396, 0.6716, 0.7361], ["Mg", 0.8072, 0.7524, 0.9823], ["Mg", 0.0854, 0.3473, 0.4697], ["O", 0.5568, 0.0766, 0.5188], ["Al", 0.7214, 0.5162, 0.3788], ["O", 0.433, 0.2677, 0.4522], ["O", 0.2665, 0.5703, 0.8215], ["O", 0.3835, 0.5103, 0.2725], ["O", 0.6797, 0.9869, 0.6949], ["O", 0.1959, 0.4907, 0.061], ["N", 0.0875, 0.4634, 0.3391], ["O", 0.2355, 0.6663, 0.5844], ["Mg", 0.3762, 0.2973, 0.0881], ["O", 0.7382, 0.2433, 0.1126], ["Al", 0.7815, 0.2262, 0.4978], ["Al", 0.9881, 0.5827, 0.3362], ["Al", 0.0805, 0.4038, 0.0171], ["Mg", 0.3193, 0.0518, 0.1578], ["O", 0.3866, 0.8801, 0.6198], ["O", 0.6901, 0.2117, 0.3781], ["O", 0.4166, 0.0454, 0.3029], ["O", 0.462, 0.7035, 0.4606], ["Al", 0.3425, 0.015, 0.6843], ["Mg", 0.4597, 0.8051, 0.0337], ["O", 0.6662, 0.3791, 0.9337], ["Al", 0.6432, 0.2014, 0.2272], ["O", 0.9573, 0.6452, 0.2011], ["O", 0.4346, 0.4818, 0.5277], ["Al", 0.8163, 0.9762, 0.631], ["O", 0.3115, 0.8913, 0.0956], ["O", 0.6273, 0.8914, 0.4202], ["O", 0.9186, 0.6082, 0.9535], ["Al", 0.9634, 0.381, 0.2669], ["Mg", 0.309, 0.7956, 0.4852], ["O", 0.2865, 0.7027, 0.3068], ["Al", 0.4326, 0.1194, 0.44], ["O", 0.4492, 0.0082, 0.7931], ["N", 0.7274, 0.582, 0.0817], ["Mg", 0.9146, 0.7924, 0.7406], ["O", 0.5514, 0.9609, 0.0417], ["Mg", 0.6394, 0.9531, 0.869], ["Mg", 0.9669, 0.1228, 0.4063], ["Mg", 0.5251, 0.9437, 0.2161], ["Mg", 0.995, 0.269, 0.8556], ["Mg", 0.1894, 0.4395, 0.7356], ["Mg", 0.1951, 0.2009, 0.6232], ["O", 0.7833, 0.9155, 0.9443], ["Al", 0.6825, 0.6936, 0.1854], ["O", 0.259, 0.2971, 0.2171], ["O", 0.8606, 0.196, 0.9183], ["Mg", 0.7501, 0.9704, 0.1088], ["Al", 0.5706, 0.7586, 0.3712], ["O", 0.5421, 0.7868, 0.8666], ["O", 0.319, 0.0786, 0.5424], ["O", 0.0585, 0.4319, 0.8602], ["Mg", 0.9187, 0.2215, 0.0917], ["O", 0.2486, 0.8082, 0.8326], ["O", 0.5197, 0.2735, 0.1811], ["O", 0.8065, 0.0681, 0.4974], ["O", 0.0371, 0.1973, 0.7081], ["O", 0.0669, 0.4397, 0.6124], ["Mg", 0.0146, 0.8603, 0.4769]]}, "run_times": ["r²SCAN and HSE06 on the channel's crystal in our DFT code (4 atoms): 11 s on 16 vCPUs (Intel Xeon).", "melt, quench and vibrations of the glass with PET-MAD, 6 runs (129 atoms): 2,549 to 3,671 s each on 4 vCPUs (AMD EPYC).", "r²SCAN relaxation of the glass in our DFT code, 6 runs (129 atoms): 149 to 691 s each on 16 vCPUs (Intel Xeon).", "levels of the glass in our DFT code, once with HSE06 and twice with dielectric-dependent PBE0, 6 runs (129 atoms): 318 to 436 s each on 16 vCPUs (Intel Xeon).", "melt and quench of the insulator on the channel with PET-MAD, 10 runs (316 atoms): 1,097 to 2,435 s each on 16 vCPUs (AMD EPYC, Intel Xeon).", "r²SCAN relaxation of the stack in our DFT code, 10 runs (406 atoms): 398 to 680 s each on 16 vCPUs (Intel Xeon)."]}